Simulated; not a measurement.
{"formula": "K3Mg2PuCl9", "space_group": "C2/m", "property": "refractive index and optical absorption", "method": {"name": "r²SCAN+rVV10 by independent particles, moved to HSE06's gap, without excitons, local fields, phonons or spin–orbit coupling", "program": "dft"}, "notes": ["The remaining notes are on the crystal's structure and ground state.", "The ground state's moments on plutonium are the spins alone, without the orbital moments that spin–orbit coupling brings. The real moments on plutonium, and their order, may be quite different, and in many such metals they vanish.", "r²SCAN puts the filled 5f levels of plutonium too high and the empty ones too low, so the real gap may be much wider than r²SCAN's, as it was by 1.5 to 2 eV in our tests of three dioxides.", "r²SCAN+rVV10 can choose the wrong magnetic order, or give one to a crystal that really has none."], "caution": "Some of these results are doubtful; see the notes after them.", "structure": {"cell": {"a": 12.375, "b": 7.156, "c": 9.256, "beta": 90.1}, "sites": [["K", "2a", 0, 0, 0], ["K", "4i", 0.333, 0, 0.7163], ["Mg", "4i", 0.3353, 0, 0.1559], ["Pu", "2c", 0, 0, 0.5], ["Cl", "2b", 0, 0.5, 0], ["Cl", "4e", 0.25, 0.25, 0], ["Cl", "4i", 0.1823, 0, 0.3215], ["Cl", "8j", 0.0771, 0.2563, 0.7006]], "relaxed_in": "r²SCAN+rVV10", "starting_structure": "a calculated one from the Alexandria database"}, "values": {"refractive_index_at_589_nm": null, "onset_of_direct_absorption_at_1_per_μm_eV": null}, "ground_state": {"method": "r²SCAN+rVV10", "program": "dft", "energy_above_hull_meV_per_atom": 80, "magnetic_order": "ferromagnetic", "kind_of_order_is_decided_in_this_method": false}, "notes_on_the_results": {"notes": ["The unshifted direct gap is under 0.15 eV. The dipoles grow as one over that gap, and a shift doesn't shrink them, so the absorption near the edge can be far too high. So none of the figures in these notes is given as a value.", "Optical spectrum by independent particles, in the DFT code with r²SCAN+rVV10, without excitons, local fields, phonons or spin–orbit coupling. Every transition is moved up by 1.18 eV, which makes the least direct gap 1.24 eV, as in HSE06. That is also its band gap.", "The transition across r²SCAN+rVV10's least direct gap, at Γ, is forbidden or nearly so: its Kane energy 2|p|²/m is under 0.01 eV. No transition at that point up to 3.0 eV higher has a mean Kane energy of 1 eV.", "Averaged over polarisations, absorption reaches 1 per μm (10⁴ cm⁻¹) at 1.81 eV, which is 0.57 eV above the band gap of 1.24 eV, and 10 per μm at 7.44 eV. At 589 nm (2.10 eV) it is 1.1 per μm. Direct absorption that is under 1 per μm, but can still matter in a thick piece, begins at the least direct gap of 1.24 eV.", "Some polarisation reaches 1 per μm at 1.35 eV, but from 1.50 to 1.79 eV none does, and only at 1.91 eV do they all. So no spread is given. The first polarisation lies at 20° from c and the last along c, 17° apart. In between, the strongest absorption falls back to 0.73 per μm, at 1.74 eV.", "Up to 8 eV, the mean ε₂, smoothed by 0.1 eV, has peaks of 0.84 at 2.4 eV and 0.75 at 3.0 eV.", "With the ions held, the mean permittivity is 2.97 in the static limit, for a long-wave index of 1.72 and a birefringence of 0.010. At 589 nm the mean refractive index is 1.84 (1.79 at 24° from c, 1.86 at 24° from a and 1.87 along b), with a birefringence of 0.082. That photon's energy lies above the direct gap, so the index there is the real part of a complex one, and can change fast with the wavelength. The mean index doesn't rise from 656 nm to 486, where it is 1.86 and 1.67, so it has no Abbe number.", "Sunlight (AM1.5G) offers 38.0 mA/cm² above the band gap of 1.24 eV, of which a film 500 nm thick on a mirror, with no reflection at its front, absorbs 23.6. With only the radiative loss of a perfect absorber with that gap, the film's efficiency would be 20.3%.", "The shift exceeds the gap that it corrects, so the strength of the absorption near the edge is uncertain. In a magnet one shift for all transitions is crude, and those within an ion's own shell, which colour many such crystals, are missing. With Pu, spin–orbit coupling could lower the edge by anything from almost nothing to about 1.2 eV, and no value from this spectrum is corrected for that. If p, d or f levels of Pu form a band edge, spin–orbit coupling mixes them, which can brighten a weak or forbidden transition, though not one that parity forbids, and can shrink the spread between polarisations. r²SCAN+rVV10 misplaces the f levels of Pu, so the transitions from or to them are unreliable.", "The remaining notes are on the crystal's structure and ground state.", "The crystal's relaxation began in space group P-3m1 with 15 atoms in the primitive cell, and didn't keep that symmetry.", "A partly filled 5f shell has several states in r²SCAN, and a calculation can end in one that is up to 0.1 eV per atom above the lowest, with another gap and another ranking of the magnetic orders. In our tests, r²SCAN's volumes for metals with moments on plutonium ran from 6% too small to 10% too large. An order of the 5f electrons can distort a crystal far more here than it really does: in our tests it strained a cubic one by 3.5%. In our tests, r²SCAN put plutonium's dihalides, Pu₂Cl₅ and Pu₂Br₅ 50 to 150 meV per atom below mixtures of the metal and the trihalide. That is doubtful, since a study of the phase diagram of Pu and PuCl₃ found no lower chloride (Los Alamos report LADC-5728).", "The magnetic order is undecided, since the lowest states are too close to rank with confidence. The spins lie 7.1 Å or more apart and hardly couple, so they would be paramagnetic at all but the lowest temperatures."], "on_the_method": {"known_error": "Our tests don't cover a spectrum that fails its checks."}}, "run_times": {"this_property": ["HSE06 single point with band energies, 2 runs (15 atoms, 18 k-points, bands at 6 k-points, spin-polarised): 5.5 to 12 min each on 16 vCPUs (Intel Xeon).", "PBEsol+U single point, 2 runs (15 atoms, 9 k-points, spin-polarised): 5 to 48 s each on 4 vCPUs (AMD EPYC).", "PBEsol+U search for the lowest filling of the orbitals (15 atoms, 9 k-points, spin-polarised, light settings): 52 s on 4 vCPUs (AMD EPYC).", "r²SCAN+rVV10 single point with independent-particle optics, 2 runs (15 atoms, 240 k-points, spin-polarised): 3.5 min (1 k-point for the optics, 32 empty bands) and 24 min (86 empty bands, k·p interpolation between the k-points) on 16 vCPUs (Intel Xeon).", "Together these used 12 vCPU-hours."]}}